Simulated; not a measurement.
{"formula": "Fe15GaAl4", "space_group": "P4/mmm", "property": "relaxed structure and formation energy", "method": {"name": "r²SCAN", "program": "dft", "known_error": "On magnetic metals in our tests, it missed measured formation enthalpies by 0.08 eV per atom and volumes by 2% on average. Its competing phases and elements may have used one too. Put on one zero, their energies agreed within 0.13 meV per atom in nine of ten, but about one magnetic run in fifty ended in another state."}, "notes": ["A learned potential took the relaxation's first steps, and DFT finished it. No distortion of lower symmetry was looked for, except any that an order of spins or orbitals brings, so the crystal may be unstable against one.", "The hull is built from a list of measured and predicted phases of these elements, in the same method. Most of those were relaxed by a learned potential and then loosely by DFT, which in a few left the potential's cell as it was.", "In our tests the cohesive energies of 22 transition metals missed by 0.4 eV per atom on average, and a compound carries its elements' errors in proportion.", "The states at the Fermi level are averaged over about 0.1 eV.", "A label such as Fe1 counts that element's sites, in the structure's order.", "The formation energy is relative to ferromagnetic bcc Fe, α-Ga and fcc Al.", "Our list of phases has no other structure of this formula, so none was compared.", "r²SCAN puts the magnetic metals Cr, Fe and Co too low in energy beside many of their compounds, so one that has been made can seem unstable, most of all where that element is among its competing phases. In our tests, the formation energies of CoSb, Co₂P, Zr₂Co, HfCo₂, FeGe, FeSi and Cr₃Si lay about 0.1 to 0.2 eV per atom above measured ones, but those of Pt's alloys with Cr or Fe (CrPt₃, FePt, FePt₃ and Fe₃Pt) lay about as far below.", "r²SCAN can give a metal moments that are too large, or that the real one lacks, and can choose the wrong order."], "structure": {"cell": {"a": 3.661, "c": 18.03}, "sites": [["Fe", "1a", 0, 0, 0], ["Fe", "2e", 0, 0.5, 0.5], ["Fe", "2g", 0, 0, 0.1999], ["Fe", "2g", 0, 0, 0.4], ["Fe", "4i", 0, 0.5, 0.1001], ["Fe", "4i", 0, 0.5, 0.3], ["Ga", "1c", 0.5, 0.5, 0], ["Al", "2h", 0.5, 0.5, 0.2002], ["Al", "2h", 0.5, 0.5, 0.4]], "relaxed_in": "r²SCAN", "before_relaxation": {"source": "a calculated one from the Alexandria database", "space_group": "P4/mmm", "cell": {"a": 3.642, "c": 18.317}, "sites": [["Fe", "1a", 0, 0, 0], ["Fe", "2e", 0, 0.5, 0.5], ["Fe", "2g", 0, 0, 0.2], ["Fe", "2g", 0, 0, 0.4001], ["Fe", "4i", 0, 0.5, 0.1003], ["Fe", "4i", 0, 0.5, 0.3002], ["Ga", "1c", 0.5, 0.5, 0], ["Al", "2h", 0.5, 0.5, 0.2003], ["Al", "2h", 0.5, 0.5, 0.4001]]}}, "values": {"formation_energy_eV_per_atom": -0.165, "energy_above_hull_meV_per_atom": 10, "cohesive_energy_eV_per_atom": 4.52, "band_gap_eV": 0.0, "states_at_fermi_level_per_eV_per_atom": 0.39, "unenhanced_sommerfeld_coefficient_mJ_per_K2_per_mol_of_atoms": 0.91, "density_g_per_cm3": 6.98, "volume_Å3_per_atom": 12.08, "magnetic_order": "ferromagnetic", "kind_of_order_is_decided_in_this_method": true, "net_moment_μB_per_formula_unit": 36.06, "dimensions_of_bonding": 3, "is_polar": false, "nearest_neighbours_Å": {"Fe–Al": 2.57, "Fe–Fe": 2.57, "Fe–Ga": 2.57}, "neighbours": {"Fe1": "8 Fe at 2.57 Å and 4 Ga at 2.59 Å [cuboctahedron]", "Fe2, Fe3, Fe4 and Fe6": "8 Fe at 2.57 to 2.59 Å and 4 Al at 2.57 to 2.59 Å [cuboctahedron]", "Fe5": "8 Fe (4 at 2.57 and 4 at 2.59 Å), 2 Al at 2.57 Å and 2 Ga at 2.57 Å [cuboctahedron]", "Ga": "12 Fe (8 at 2.57 and 4 at 2.59 Å) [cuboctahedron]", "Al1 and Al2": "12 Fe at 2.57 to 2.59 Å [cuboctahedron]"}, "shortest_distances_of_other_pairs_Å": {"Al–Al": 3.6, "Ga–Al": 3.61, "Ga–Ga": 3.66}, "lowest_mixture_of_other_formulas": [{"formula": "Fe3Al", "space_group": "R-3m", "share_of_atoms": 0.8, "formation_energy_eV_per_atom": -0.188, "structure_is_from": "our own calculations"}, {"formula": "Fe3Ga", "space_group": "Pm-3m", "share_of_atoms": 0.2, "formation_energy_eV_per_atom": -0.126, "structure_is_from": "the Materials Project"}], "energy_above_that_mixture_meV_per_atom": 10}, "notes_on_the_results": {"notes": ["The relaxed crystal is itself among the listed phases, one from Alexandria."]}, "run_times": {"relaxation_and_ground_state": ["The learned potential PET-OMat, first guess at the structure, which DFT may not use (20 atoms): 14 s on 4 vCPUs (AMD EPYC).", "r²SCAN single point, 2 runs (20 atoms): 24 s (256 k-points, light settings) and 25 s (50 k-points, spin-polarised) on 4 vCPUs (AMD EPYC).", "r²SCAN single point, 50 runs (spin-polarised): from 13 s (20 atoms, 256 k-points, light settings) to 2.0 min (40 atoms, 128 k-points, light settings) on 16 vCPUs, summing to 34 min.", "r²SCAN relaxation, 6 runs (spin-polarised): from 33 s (20 atoms, 162 k-points, 7 steps) to 4.7 min (40 atoms, 100 k-points, 8 steps) on 16 vCPUs (AMD EPYC), summing to 9.1 min.", "r²SCAN single point (20 atoms, 256 k-points, spin-polarised, light settings): 43 s on 16 vCPUs (AMD EPYC).", "r²SCAN single point (40 atoms, 128 k-points, spin-polarised, light settings): 10 min on 32 vCPUs (AMD EPYC).", "r²SCAN single point, with its SCF unconverged (40 atoms, 128 k-points, spin-polarised, light settings): 13 min on 16 vCPUs (AMD EPYC).", "r²SCAN single point with band energies (20 atoms, 900 k-points, bands at 124 k-points, spin-polarised): 85 s on 16 vCPUs (AMD EPYC).", "Together these used 21 vCPU-hours."]}}